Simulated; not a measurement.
{"formula": "Sr4In3Sn", "space_group": "Pmm2", "property": "magnetic moments under pressure", "method": {"name": "r²SCAN, from cells of slightly less and more volume with the shape and atoms relaxed, at 0 K", "program": "dft", "known_error": "In our tests of r²SCAN on three strongly magnetic metals, the net moment's fall with pressure was within 12% of the measured one in two of them, but three times too small in YFe₂, and in 29 crystals whose d ln m/d ln V was 1 or more, another meta-GGA found no magnetic order in half, and typically differed by a factor of two in the rest."}, "notes": ["The values leave out spin–orbit coupling."], "caution": "The crystal's structure or ground state is in some doubt; see the notes after the results.", "values": {"log_moment_slope_with_log_volume": 0.34, "hydrostatic_bulk_modulus_GPa": 30.5}, "structure": {"cell": {"a": 4.779, "b": 4.794, "c": 12.519}, "sites": [["Sr", "1a", 0, 0, 0], ["Sr", "1b", 0, 0.5, 0.4939], ["Sr", "1c", 0.5, 0, 0.2745], ["Sr", "1d", 0.5, 0.5, 0.7845], ["In", "1a", 0, 0, 0.7104], ["In", "1b", 0, 0.5, 0.2101], ["In", "1c", 0.5, 0, 0.5662], ["Sn", "1d", 0.5, 0.5, 0.0652]], "relaxed_in": "r²SCAN", "starting_structure": "a calculated one from the Alexandria database"}, "ground_state": {"method": "r²SCAN", "program": "dft", "energy_above_hull_meV_per_atom": 25, "magnetic_order": "antiferromagnetic"}, "notes_on_the_results": {"notes": ["With 2% less and more volume (steps of 0.02 in ln V), and the shape and atoms relaxed, in the same magnetic order, the pressure changes by +0.64 and −0.58 GPa, which is a bulk modulus of 30.5 GPa. Each 1% of volume changes a by 0.24%, b by 0.46% and c by 0.30%.", "The integral of the spin density's size, which is 0.13 μB per atom, changes by −0.77% when squeezed and by +0.59% when stretched, so d ln m/d ln V is 0.34.", "The remaining notes are on the crystal's structure and ground state.", "Only some starts reach its moments, and DFT often gives such a metal moments that the real one lacks, so this one's may not be real."]}, "run_times": {"this_property": ["r²SCAN relaxation in a fixed cell, 6 runs (16 atoms, 168 k-points, spin-polarised): from 52 s (1 step) to 1.8 min (4 steps) on 16 vCPUs (AMD EPYC), summing to 8.0 min."]}}